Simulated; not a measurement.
{"formula": "CaBi", "space_group": "P6_3/mmc", "property": "electron–phonon coupling and superconductivity", "method": {"name": "Harmonic phonons and their coupling to the electrons by linear response in r²SCAN, without spin–orbit coupling, and then the isotropic Eliashberg equations, with an assumed μ* of 0.13, the conventional value (arXiv:cond-mat/9604124), which we take at the phonons' root mean square energy", "program": "dft", "known_error": "In our tests on 39 superconductors it gave 0.3 to 5.5 times the measured transition temperature, and typically 1.3 times, on 20 its λ was typically 1.5 times the value inferred from experiment, and a few metals that hardly superconduct, or don't, got transitions of up to 12 K."}, "notes": ["The mesh of phonons stands for a supercell 15 Å wide. The electrons' smearing of 0.4 eV, with which the phonons were calculated, can hide a weak charge-density wave. For the sums over the Fermi surface, the phonons and their coupling were interpolated onto a much denser mesh.", "Spin–orbit coupling is left out, which may matter with Bi.", "A transition temperature of zero means that none was found down to 0.1 K.", "Our own script gets the gap at 0 K, which is Δ and not 2Δ, from the isotropic transition by Mitrović's fit, the coherence length from that gap, and the penetration depth from λ and the plasma energy, as means over directions for a crystal without defects."], "caution": "Some of these results are doubtful; see the notes after them.", "structure": {"cell": {"a": 4.895, "c": 6.596}, "sites": [["Ca", "2c", "1/3", "2/3", 0.25], ["Bi", "2a", 0, 0, 0]], "relaxed_in": "r²SCAN+rVV10", "starting_structure": "a calculated one, made by putting other elements into a structure from the Materials Project or the Crystallography Open Database and relaxing it with the learned potential PET-OMat"}, "values": {"electron_phonon_coupling_lambda": 0.4, "lambda_by_the_element_that_moves": {"Ca": 0.14, "Bi": 0.26}, "three_lowest_branches_share_of_lambda_percent": 52, "most_strongly_coupled_share_of_the_zone_that_gives_half_of_lambda_percent": 18, "superconducting_temperature_K": 0.14, "superconducting_temperature_at_other_mu_star_K": {"0.10": 0.34, "0.16": 0}, "superconducting_temperature_anisotropic_K": 1.2, "superconducting_temperature_by_mcmillans_formula_K": 0.18, "superconducting_temperature_by_allen_and_dynes_formula_K": 0.18, "superconducting_gap_meV": 0.022, "gap_spread_percent": 260, "london_penetration_depth_nm": 49, "coherence_length_nm": 7300, "sommerfeld_coefficient_with_phonon_enhancement_mJ_per_K2_per_mol_of_formula_units": 1.7, "states_of_both_spins_at_fermi_level_per_eV_per_atom": 0.26, "plasma_energy_eV": 4.7, "root_mean_square_fermi_speed_1e6_m_per_s": 1.07, "coupling_weighted_logarithmic_mean_phonon_energy_meV": 8.2, "coupling_weighted_root_mean_square_phonon_energy_meV": 12, "lambda_times_mean_square_phonon_energy_meV2": 56, "phonon_energy_below_which_half_of_lambda_lies_meV": 7.2, "highest_phonon_energy_meV": 22}, "ground_state": {"method": "r²SCAN+rVV10", "program": "dft", "energy_above_hull_meV_per_atom": 1, "magnetic_order": "none"}, "notes_on_the_results": {"notes": ["The values aren't for the structure given, but for the one to which it relaxes again in r²SCAN without dispersion forces, where its volume is 1.6% larger.", "The anisotropic transition temperature is from equations that let the gap vary over the Fermi surface, and follow the density of states away from the Fermi level. At a quarter of that temperature, the middle 90% of the states at the Fermi level have gaps of 0.00 to 0.20 meV, a spread of 261% of their mean. Those gaps fall into two groups, with about 65% of the states near 0.01 and the rest near 0.19 meV.", "The isotropic gap and coherence length may be far off in a crystal with two groups of gaps.", "With an eighth of the points on the mesh for the Fermi surface, λ comes out 7% lower, and the transition 0.1 K lower. That is usually mostly the coarser mesh's own error, and no error bar. The full mesh's density of states is within 3% of the converged one. There were 2 runs, in which the phonons' mesh, the k-points and the Fermi surface's mesh stood for supercells of the following widths. At 13, 40 and 79 Å, the softest phonons depended much on their interpolation, and λ was 0.33. The run at 15, 30 and 98 Å gave this result. Since another run had very soft or imaginary phonons, the crystal may be nearly unstable, and the result is rougher than usual. At q = (0.5, 0, 0) and q = (0.5, 0, 0.5) in the reciprocal axes of the cell that is given, where a distortion would double the primitive cell, the phonons are merely interpolated, so an instability there could be missed. Correcting the interpolated phonons on a finer mesh of k-points moves λ by an estimated 17%, so it is rougher than usual.", "A run warned that the anisotropic equations gave gaps of both signs. An assumed μ* can then stand for too little repulsion, so their transition temperature may be too high.", "The anisotropic transition temperature is over three times the isotropic one. It and the gaps' spread may rest on the coupling between a few states, which the mesh may not resolve.", "The remaining notes are on the crystal's structure and ground state.", "Spin–orbit coupling takes the ground state's density of states at the Fermi level from 0.25 to 0.33 per eV per atom."]}, "run_times": {"this_property": ["r²SCAN single point (4 atoms, 100 k-points): 4 s on 4 vCPUs (Intel Xeon 6975P-C).", "r²SCAN relaxation, 2 runs (4 atoms, 5 steps): 8 s (384 k-points) and 13 s (1,960 k-points) on 4 vCPUs (AMD EPYC 9R45).", "r²SCAN DFPT electron–phonon coupling with its ground state, Boltzmann resistivity and Eliashberg equations, 2 runs (4 atoms): 2.9 min (486 k-points, 18-point q-mesh, 3,888-point fine k- and q-mesh) and 3.2 min (6×6×6 k-mesh, 3×3×3 q-mesh, 20×20×20 fine k- and q-mesh) on 16 vCPUs (AMD EPYC).", "Together these used 1.7 vCPU-hours."]}}